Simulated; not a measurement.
{"formula": "Cu2TiIn", "space_group": "Fm-3m", "property": "optical response and colour of a metal", "method": {"name": "r²SCAN", "program": "dft", "known_error": "In our tests on 21 metals, its reflectance near 633 nm missed the measured one by 4 percentage points in the median, but by 19 to 28 in copper, TiN and AuAl₂, and in an earlier test by 38 in VN."}, "notes": ["The spectrum is that of independent particles, without local fields or spin–orbit coupling. The free electrons' damping isn't calculated, but taken as 0.1 eV. The transitions between bands are smeared by 0.1 eV, and their lifetimes, which would smooth peaks and dips, are left out.", "A reflectance is a flat surface's at normal incidence, and the colour is that of its mirror reflection in daylight. They and ε are means over polarisations. The film is free-standing and has that mean ε, and the sunlight is AM1.5G. The sphere is far smaller than the wavelength, and a value for a range is a mean over photon energy. The dip is the lowest clear local minimum from 390 to 750 nm, and its place is only rough.", "r²SCAN puts the filled d bands of Cu too high, so any transitions from them begin too low, in a true metal by some tenths of an eV.", "The lowest plasmon is taken as the first energy at which ε₁ rises through zero with an ε₂ under 2, or under 5 if that zero is sharp. The strongest peak of energy loss can lie far higher. Over 8 eV ε₁ often grazes zero, so the plasmon can be many eV wide, and another zero could have counted. Its energy hasn't been tested against measurement."], "values": {"unscreened_plasma_energy_of_free_electrons_eV": 4.46, "lowest_plasmon_eV": 13.71, "interband_onset_eV": null, "reflectance_percent": {"450 nm": 37, "550 nm": 35, "633 nm": 41, "650 nm": 42}, "permittivity_at_633_nm": {"ε1": 2.6, "ε2": 12}, "dip_in_reflectance": {"wavelength_nm": 520, "reflectance_percent": 34}, "interband_ε2": {"0.5 eV": 7.2, "0.75 eV": 16, "1 eV": 19, "1.25 eV": 19, "1.5 eV": 20, "2 eV": 11, "3 eV": 12, "5 eV": 11}, "colour_CIELAB": {"L*": 66, "a*": 6, "b*": -1, "C*": 6}, "sunlight_absorbed_by_an_opaque_piece_percent": 53, "daylight_through_a_10_nm_film_percent": 41, "absorption_of_a_small_sphere_in_water_um2_per_um3": {"400 to 700 nm": 12, "700 to 1350 nm": 7.2}, "mean_interband_ε2_from_800_to_2500_nm": 17}, "structure": {"cell": {"a": 6.198}, "sites": [["Cu", "8c", 0.25, 0.25, 0.25], ["Ti", "4a", 0, 0, 0], ["In", "4b", 0.5, 0.5, 0.5]], "relaxed_in": "r²SCAN", "starting_structure": "a measured one from the Crystallography Open Database"}, "ground_state": {"method": "r²SCAN", "program": "dft", "energy_above_hull_meV_per_atom": 3, "magnetic_order": "none"}, "notes_on_the_results": {"notes": ["The mean ε₁ first rises through zero at 0.87 eV, but with an ε₂ of 22 that is too damped to count as a plasmon. The lowest zero that is sharp, or has little loss, is the plasmon at 13.71 eV.", "Up to 8 eV, the mean ε₂ of the transitions between bands has local peaks of 21 at 1.4 eV, 23 at 3.8 eV and 13 at 5.6 eV. It is already over 1 at 0.3 eV, the lowest energy that is looked at, so no onset is given. A clear window, in which it stays under 1 just above the plasmon, is looked for only where the plasmon lies under 5 eV.", "Between 0.5 and 5 eV, a small sphere of it in water absorbs with its most prominent peak at 2.08 eV, where its cross-section for each volume is 15 μm² per μm³ and ε is 3.5 + 10i. By 5 eV that cross-section has risen further, to 47. The sphere's plasmon needs ε₁ near −3.5 and a small ε₂."]}, "run_times": {"this_property": ["r²SCAN single point with independent-particle optics (4 atoms, 1,024 k-points, 24 empty bands): 42 s on 4 vCPUs (AMD EPYC)."]}}